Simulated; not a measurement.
{"formula": "Y3NiCu3", "space_group": "C2/m", "property": "electric field gradients and quadrupole couplings", "method": {"name": "r²SCAN", "program": "our DFT code", "known_error": "In our tests on 74 crystals, 83 quadrupole couplings of various elements lay typically 10% from the measured ones, and within 25% four times in five, though small ones can be far off."}, "notes": ["The gradients are for atoms at rest. Vzz is the tensor's principal value of largest size. A coupling is the size of eQVzz/h, for the isotope's tabulated quadrupole moment Q (Stone, IAEA, INDC(NDS)-0833, 2021). A site's number counts its element's sites in the structure's order.", "The gradient at Ni is less sure than the known error says. In our repeats of gradients over 0.3 × 10²¹ V/m² that passed our other checks, our DFT code's and VASP's sizes differed by over a quarter at 17 of 48 sites of Ni and 12 of 44 of Ir, against 4% of all others."], "caution": "Some of these results are doubtful; see the notes after them.", "structure": {"cell": {"a": 10.068, "b": 3.888, "c": 14.901, "beta": 108.42}, "sites": [["Y", "4i", 0.0575, 0, 0.3965], ["Y", "4i", 0.103, 0, 0.9222], ["Y", "4i", 0.2563, 0, 0.2388], ["Ni", "4i", 0.2501, 0, 0.6205], ["Cu", "4i", 0.3726, 0, 0.4532], ["Cu", "4i", 0.3946, 0, 0.9222], ["Cu", "4i", 0.4551, 0, 0.7661]], "relaxed_in": "r²SCAN", "starting_structure": "a calculated one from the Alexandria database"}, "values": {"sites": {"Y1": {"Vzz_1e21_V_per_m2": 2.05, "asymmetry": 0.95}, "Y2": {"Vzz_1e21_V_per_m2": 3.75, "asymmetry": 0.22}, "Y3": {"Vzz_1e21_V_per_m2": 3.94, "asymmetry": 0.56}, "Ni": {"Vzz_1e21_V_per_m2": -4.14, "asymmetry": 0.72, "isotope": "61Ni", "quadrupole_coupling_size_MHz": 16.2, "highest_NQR_line_MHz": 8.79}, "Cu1": {"Vzz_1e21_V_per_m2": 3.7, "asymmetry": 0.64, "Vzz_axis": "at 83° to its shortest bond (to Ni)", "isotope": "63Cu", "quadrupole_coupling_size_MHz": 19.7, "highest_NQR_line_MHz": 10.5}, "Cu2": {"Vzz_1e21_V_per_m2": -5.37, "asymmetry": 0.0, "Vzz_axis": "at 34° to its shortest bond (to Cu)", "isotope": "63Cu", "quadrupole_coupling_size_MHz": 28.6, "highest_NQR_line_MHz": 14.3}, "Cu3": {"Vzz_1e21_V_per_m2": -6.24, "asymmetry": 0.09, "Vzz_axis": "at 26° to its shortest bond (to Ni)", "isotope": "63Cu", "quadrupole_coupling_size_MHz": 33.2, "highest_NQR_line_MHz": 16.6}}}, "ground_state": {"method": "r²SCAN", "program": "our DFT code", "energy_above_hull_meV_per_atom": 19, "magnetic_order": "none"}, "notes_on_the_results": {"notes": ["By Löwdin's projections, Cu1's d orbitals hold 9.72 electrons, and dxy + dx²−y² − (dxz + dyz)/2 − dz² is 0.00, with z along the axis of Vzz; Cu2's d orbitals hold 9.70 electrons, and dxy + dx²−y² − (dxz + dyz)/2 − dz² is −0.01, with z along the axis of Vzz; Cu3's d orbitals hold 9.70 electrons, and dxy + dx²−y² − (dxz + dyz)/2 − dz² is 0.00, with z along the axis of Vzz. These counts move charge from anions to cations, so they compare only between sites with like neighbours, and to about 0.03 electron. A positive imbalance makes Vzz more positive, but uneven p orbitals, which aren't counted, often outweigh it.", "At Y1, Y2, Y3 and Ni, a coarser mesh of k-points may change the gradient by up to a quarter, or by 0.04 × 10²¹ V/m² where it is small.", "Where the asymmetry is near 1, Vzz's sign and axis say little."]}, "run_times": {"this_property": ["Our DFT code, r²SCAN single point with electric field gradients, 2 runs (14 atoms): 32 s (400 k-points) and 67 s (864 k-points) on 16 vCPUs (AMD EPYC).", "Our DFT code, r²SCAN single point (14 atoms, 400 k-points): 44 s on 16 vCPUs (AMD EPYC).", "Together these used 38 vCPU-minutes."]}}